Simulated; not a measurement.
{"formula": "SrAgScS3", "space_group": "P2_1/m", "property": "Seebeck coefficient against doping and temperature", "of": {"carriers": "holes"}, "method": {"name": "Boltzmann equation at a constant relaxation time, on HSE06's bands with spin–orbit coupling, as our own script fitted them to its levels and r²SCAN's", "program": "The DFT code and BoltzTraP2 26.3.1", "known_error": "In our tests on 16 doped crystals with gaps under 1 eV in r²SCAN, it missed 66 measured coefficients by 20 μV/K in the median, and nine in ten by under 70. Our checks add no k-points between the lines that a note describes, so a value can occasionally be off by several times what they show, above all where many bands cross near an edge, as in a supercell."}, "notes": ["Each mass is that of one parabolic band with as many holes and the same conductivity or Seebeck coefficient.", "While one sign of carrier conducts, the coefficient depends on how the relaxation time changes with energy, and not on its length. The second set of values has scattering in proportion to the density of states, which in doped crystals missed measurements by more, nearly always falling short, and sometimes had the wrong sign.", "The highest power factor is sought among the dopings of 10¹⁷ to 10²¹ per cm³ that give the coefficient the carriers' own sign, and leave the Fermi level within 0.5 eV of the gap.", "Doping only moves the Fermi level in the static crystal's bands, which is crude at 10²¹ per cm³. Phonon drag and polarons are left out, and whether the crystal can be so doped or so heated isn't calculated.", "The remaining notes are on the crystal's structure and ground state.", "r²SCAN puts Cu's and Ag's filled d levels too high, so such a compound's gap is typically 0.6 to 1.1 eV too narrow, and can close."], "caution": "Some of these results are doubtful; see the notes after them.", "structure": {"cell": {"a": 7.842, "b": 3.927, "c": 8.855, "beta": 106.18}, "sites": [["Ag", "2e", 0.1014, 0.25, 0.091], ["Sr", "2e", 0.2164, 0.25, 0.7491], ["Sc", "2e", 0.6764, 0.25, 0.6573], ["S", "2e", 0.1045, 0.25, 0.3717], ["S", "2e", 0.5519, 0.25, 0.3556], ["S", "2e", 0.7226, 0.25, 0.9664]], "relaxed_in": "r²SCAN", "starting_structure": "a calculated one from the Alexandria database"}, "values": {"net_doping_per_cm3": [1e+18, 1e+19, 1e+20, 1e+21], "seebeck_coefficient_microvolt_per_K": {"300 K": [511, 316, 142, 25], "600 K": [604, 407, 216, 49], "900 K": [650, 452, 256, 76]}, "seebeck_coefficient_with_scattering_by_density_of_states_microvolt_per_K": {"300 K": [450, 256, 87, 35], "600 K": [549, 352, 167, 53], "900 K": [608, 410, 219, 64]}, "seebeck_coefficient_by_axis_microvolt_per_K": {"best conducting": {"300 K": [514, 319, 146, 30], "600 K": [611, 414, 223, 54], "900 K": [656, 458, 262, 76]}, "second": {"300 K": [504, 309, 131, -18], "600 K": [581, 383, 188, 7], "900 K": [620, 422, 225, 70]}, "third": {"300 K": [493, 296, 114, -13], "600 K": [565, 367, 173, 19], "900 K": [616, 418, 224, 102]}}, "conductivity_over_relaxation_time_1e18_per_ohm_m_s": {"300 K": [0.036, 0.36, 3.3, 21], "600 K": [0.03, 0.3, 2.8, 20], "900 K": [0.026, 0.26, 2.5, 18]}, "conductivity_over_relaxation_time_by_axis_1e18_per_ohm_m_s": {"best conducting": {"300 K": [0.084, 0.83, 7.7, 56], "600 K": [0.072, 0.72, 6.9, 53], "900 K": [0.064, 0.64, 6.2, 49]}, "second": {"300 K": [0.017, 0.17, 1.5, 5.1], "600 K": [0.013, 0.13, 1.2, 4.6], "900 K": [0.0097, 0.096, 0.89, 4.6]}, "third": {"300 K": [0.0069, 0.068, 0.57, 1.4], "600 K": [0.0045, 0.045, 0.39, 1.3], "900 K": [0.0033, 0.032, 0.29, 1.5]}}, "undoped_seebeck_coefficient_microvolt_per_K": {"900 K": -281}, "undoped_seebeck_coefficient_with_scattering_by_density_of_states_microvolt_per_K": {"900 K": -638}, "undoped_seebeck_coefficient_by_axis_microvolt_per_K": {"best conducting": {"900 K": 0}, "second": {"900 K": -782}, "third": {"900 K": -396}}, "undoped_conductivity_over_relaxation_time_1e18_per_ohm_m_s": {"900 K": 0.00027}, "undoped_conductivity_over_relaxation_time_by_axis_1e18_per_ohm_m_s": {"best conducting": {"900 K": 0.0005}, "second": {"900 K": 0.00027}, "third": {"900 K": 4.7e-05}}, "undoped_carriers_of_each_sign_per_cm3": {"900 K": 3800000000000000.0}, "fermi_level_below_the_valence_band_top_eV": {"300 K": [-0.09, -0.03, 0.05, 0.25], "600 K": [-0.24, -0.12, 0.01, 0.25], "900 K": [-0.41, -0.23, -0.04, 0.24]}, "conductivity_mass_in_electron_masses": {"300 K": [0.78, 0.79, 0.86, 1.3], "600 K": [0.94, 0.95, 1.0, 1.4], "900 K": [1.1, 1.1, 1.1, 1.5]}, "seebeck_mass_in_electron_masses": {"300 K": [1.1, 1.2, 1.2, 0.85], "600 K": [1.2, 1.2, 1.2, 0.83], "900 K": [1.1, 1.1, 1.1, 0.87]}, "highest_power_factor_over_relaxation_time_1e10_W_per_m_K2_s": {"300 K": 6.6, "600 K": 14, "900 K": 19}, "doping_at_that_power_factor_per_cm3": {"300 K": 1e+20, "600 K": 2e+20, "900 K": 3e+20}, "seebeck_coefficient_at_that_power_factor_microvolt_per_K": {"300 K": 137, "600 K": 166, "900 K": 178}, "gap_of_these_bands_eV": 1.61}, "ground_state": {"method": "r²SCAN", "program": "dft", "energy_above_hull_meV_per_atom": 45, "magnetic_order": "none"}, "notes_on_the_results": {"notes": ["The bands are r²SCAN's, corrected by a fit to HSE06's own levels at 38 k-points. Near the edges the fit misses a point that is left out of it by about 2 meV, on average.", "The bands have a gap of 1.61 eV, against a gap of 0.99 eV in r²SCAN with spin–orbit coupling.", "Within 0.3 eV of their top, the valence bands have maxima at Γ (one valley).", "The sums count the calculated bands' states within 1.2 eV of the band edges, with BoltzTraP2's limit on the Fermi function's argument (fd._FD_XMAX) set to 60. For the second set, our script finds the mean squared velocity at each energy in bins of 0.005 meV, on up to eight randomly shifted k-meshes.", "BoltzTraP2 interpolated the bands from 409 k-points that symmetry leaves distinct, and misses further points near the edges by about 1 meV. The crystal's lattice planes lie up to 8.5 Å apart, so each k-point near a band edge was put on a line of 12 across the zone, at right angles to those planes. As a check, the sums were repeated with lines of half as many, and with a Fourier series that is smoother from one line to the next, each time with other random shifts. That changes the given tables of Seebeck coefficients and conductivities by 3% or less, with a coefficient's size taken as at least 86 μV/K and at most 500.", "The undoped values hang on the gap, and the coefficient above all on the assumption that electrons and holes have the same relaxation time. At 900 K they hold only for a perfect crystal, since a real one's defects can outnumber so few carriers. At 300 and 600 K so few carriers cross the gap that they aren't given.", "The values without an axis are for grains of all orientations side by side. In so low a symmetry the axes are the conductivity's principal ones, which are found anew at each doping and temperature. It can conduct under 5% as well along the third as it does at best, so the coefficient there is of little use."]}, "run_times": {"this_property": ["r²SCAN+SOC single point with band energies, 5 runs (12 atoms, 36 k-points): from 19 s (bands at 26 k-points) to 79 s (bands at 92 k-points) on 16 vCPUs (Intel Xeon), summing to 3.8 min.", "Gaussian-process model of a hybrid's correction to the bands, 3 runs: 1 s each on 4 vCPUs (AMD EPYC), summing to 3 s.", "HSE06+SOC single point with band energies, 2 runs (12 atoms, 18 k-points, light settings): 74 s (bands at 12 k-points) and 4.1 min (bands at 18 k-points) on 16 vCPUs (Intel Xeon).", "r²SCAN+SOC single point with band energies, 2 runs (12 atoms, 36 k-points, bands at 97 k-points): 62 to 73 s each on 16 vCPUs (Intel Xeon).", "BoltzTraP2, band interpolation and Boltzmann transport, 3 runs (12 atoms, 8 bands): from 11 s to 13 s (both of those: 409 irreducible k-points) on 4 vCPUs (AMD EPYC), summing to 37 s.", "BoltzTraP2, band interpolation and search for valleys (12 atoms, 8 bands, 221 irreducible k-points): 3 s on 4 vCPUs (AMD EPYC).", "Together these used 3.1 vCPU-hours."]}}